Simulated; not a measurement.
{"formula": "SrZrF6", "space_group": "Cmme", "property": "point defect", "of": {"defect": "Zr on Sr's site"}, "method": {"name": "r²SCAN supercell at one k-point, searched from several starting structures in PBEsol, corrected for its size, and set against HSE06's band edges", "program": "VASP 6.6.1, with our DFT code for the band edges and the permittivity, and pydefect 0.10.1 for the correction"}, "notes": ["Charges from +2 to 0 were calculated, in a supercell of 96 atoms whose images lie 10.7 Å apart. There, at one mean-value k-point, away from Γ, VASP relaxed 13 defect structures with PBEsol, and then, with r²SCAN, the best at each charge that the defect held. A relaxation stops, often at its first step in the second functional, once it is predicted to gain under 4 meV more in the first or 8 meV in the second, and that gain is counted. One that runs out of steps may have up to 50 meV left. The size correction (after Kumagai and Oba) uses a static permittivity of 8.4 to 14.4 by axis.", "Each charge's spin was chosen at a k-point that splits degenerate levels, and in PBEsol unless another came close there, so a higher one may be the true one. Only the nearest neighbours are listed, so longer bonds may be left out. HSE06 often makes so wide a gap too narrow, by a few tenths of an eV or, in the widest, by over 2 eV, so levels may lie further from one edge or both than is given, and one just inside the true gap may be missed. The edges' error also passes into the formation energies of charged states, and of those with a shallow or localised carrier.", "The remaining notes are on the crystal's structure and ground state.", "The gap of a halide in r²SCAN is typically 25 to 35% too narrow, by our tests."], "caution": "Some of these results are doubtful; see the notes after them.", "values": {"host_band_gap_eV": 8.72, "stable_charges": [2, 1, 0], "further_charges_may_be_stable": true, "transition_levels": [{"charges": "+2/+1", "above_valence_band_eV": 6.22, "below_conduction_band_eV": 2.5}, {"charges": "+1/0", "above_valence_band_eV": 7.04, "below_conduction_band_eV": 1.68}], "formation_energy_with_fermi_level_at_valence_band_top_eV": {"+2": -11.45, "+1": -5.23, "0": 1.81}, "formation_energy_with_fermi_level_in_mid_gap_eV": -2.73, "growth_for_these_energies": {"favours_the_defect": "most", "chemical_potentials_from_elements_at_0_K_eV": {"Zr": 0.0, "Sr": -2.97}, "in_equilibrium_with": ["elemental Zr", "solid ZrF₄ from the Materials Project"]}, "opposite_growth": {"chemical_potentials_from_elements_at_0_K_eV": {"Zr": -16.04, "Sr": -10.73}, "in_equilibrium_with": ["F₂ gas at 1000 K and 1 bar", "solid Sr₅Zr₃F₂₂ from the Materials Project"], "adds_to_formation_energy_eV": 8.28}, "unpaired_electrons": {"+2": 0, "+1": 1, "0": 2}, "capture_of_a_carrier": {"charge_before": 1, "captures": "hole", "zero_phonon_line_eV": 6.22, "relaxation_energy_eV": 1.92, "mean_phonon_energy_meV": 52, "huang_rhys_factor": null, "classical_barrier_to_nonradiative_capture_eV": 2.41, "emission_peak_if_radiative_eV": 4.3, "emission_width_at_300_K_eV": 0.85}}, "structure": {"cell": {"a": 7.55, "b": 10.946, "c": 5.332}, "sites": [["Sr", "4g", 0, 0.25, 0.4531], ["Zr", "4a", 0.25, 0, 0], ["F", "8m", 0, 0.0764, 0.1543], ["F", "16o", 0.1888, 0.1281, 0.7385]], "relaxed_in": "r²SCAN", "starting_structure": "a calculated one from the Materials Project"}, "ground_state": {"method": "r²SCAN", "program": "our DFT code", "energy_above_hull_meV_per_atom": 0, "magnetic_order": "none"}, "notes_on_the_results": {"notes": ["Aligned by the mean electrostatic potential, HSE06's valence-band top lies 1.05 eV below r²SCAN's, and its conduction-band bottom 0.50 eV above r²SCAN's, whose gap is 7.17 eV with the supercell's settings. Unless it is said below, a deep level stays put while those edges move, so its depth changes by that edge's shift.", "At a charge of +2, it has 6 F at 2.01 to 2.08 Å, where Sr had 10 F at 2.48 to 2.89 Å (of which 4 F are now 3.13 to 3.17 Å away), and lies 0.4 Å off the site, and 2 F atoms have moved 0.7 Å towards the defect's site. At a charge of +1, with one unpaired electron and 93% of the atoms' spin on one Zr, it has 8 F at 2.22 to 2.45 Å, where Sr had 10 F at 2.48 to 2.89 Å (of which 2 F are now 3.48 Å away), and lies 0.4 Å off the site. At a charge of 0, with two unpaired electrons and 89% of the atoms' spin on one Zr, it has 8 F at 2.27 to 2.51 Å, where Sr had 10 F at 2.48 to 2.89 Å (of which 2 F are now 3.42 Å away), and lies 0.4 Å off the site.", "At a charge of +1 the defect can capture a hole from the valence-band top, which frees 6.22 eV. The atoms then move, by 9.4 amu^½ Å in mass-weighted distance, and give 1.92 eV to phonons, so the emission peaks at 4.30 eV. Of that relaxation, 0.64 eV is the correction for the cell's size, mostly for the ions' polarisation beyond it. The motion and its forces are only those within the cell. By the forces that set off that motion, the phonons' mean energy is 52 meV, and so the Huang–Rhys factor is 37. That makes the band 0.74 eV wide at half its height in the cold, and 0.85 eV at 300 K. The two states' parabolas cross 2.4 eV up, which is the classical barrier to capture without light. Any error in HSE06's gap passes into these energies. Stiff modes rule the phonons' mean energy, and far softer ones the atoms' motion, so that Huang–Rhys factor can't be trusted. This isn't the light of a transition within Zr's own d or f shells, which wasn't calculated. The hole is taken from its band's edge, though by this method it first traps itself in this crystal, by 1.87 eV, which would lower the zero-phonon line by as much. In our tests in GaN, this method's emission peaks were 0.15 to 0.9 eV too low.", "Where Zr has a partly filled d or f shell, its levels are less sure, since r²SCAN misplaces such a shell. No run was made at a negative charge, since the search stops where PBEsol shows no level of the defect's own for more electrons, so such a state isn't ruled out.", "F₂ is taken as no richer than at 1000 K and 1 bar, and all else is at 0 K. With the Fermi level less than 5.72 eV above the valence-band top its energy is below zero, so it would form until it had pushed the Fermi level back."], "on_the_method": {"known_error": "This sort of defect wasn't checked systematically, but donors' levels deeper than 0.1 eV were 0.4 eV from measured ones on average, and anion vacancies' 0.6 eV; formation energies were 0.5 eV off for Schottky and Frenkel pairs, nearly all in halides, and a like calculation of neutral oxygen vacancies was 0.8 eV off."}}, "run_times": {"this_property": ["Our DFT code, r²SCAN single point (16 atoms, 54 k-points): 13 s on 4 vCPUs (Intel Xeon).", "Our DFT code, HSE06 single point with band energies (16 atoms, 36 k-points, bands at 1 k-point): 53 s on 16 vCPUs (Intel Xeon).", "Our DFT code, r²SCAN single point with band energies (16 atoms, 90 k-points, bands at 4 k-points): 15 s on 4 vCPUs (Intel Xeon).", "Our DFT code, r²SCAN DFPT Γ-point phonons, permittivity and Born charges with their ground state (16 atoms, 54 k-points, further k-points of its own for the field's response): 24 s on 16 vCPUs (AMD EPYC).", "pydefect, finite-size charge corrections, 10 runs: 2 to 3 s each on 4 vCPUs, summing to 25 s.", "Its runs, timed or not, include those on the perfect crystal, and any on an element, but not those behind its hull of competing phases."]}}